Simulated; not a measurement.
{"formula": "RbLaBeSe3", "space_group": "Cmcm", "property": "band gap", "method": {"name": "HSE06, without phonons or spin–orbit coupling, but for the values that name the coupling", "program": "dft", "known_error": "In our tests on 150 semiconductors to which it gave 1 to 4 eV, HSE06 missed the measured gap by 0.3 eV on average, and was up to about 1 eV too narrow in ionic ones."}, "notes": ["In our tests on 16 gaps under 4 eV, HSE06 with the coupling was 0.2 eV narrower than measured on average, and it can be 1 eV narrower in an ionic crystal.", "Coordinates of k are in the reciprocal axes of the conventional cell."], "structure": {"cell": {"a": 4.216, "b": 14.756, "c": 11.4}, "sites": [["Rb", "4c", 0, 0.2619, 0.25], ["La", "4a", 0, 0, 0], ["Be", "4c", 0, 0.5457, 0.25], ["Se", "4c", 0, 0.9485, 0.25], ["Se", "8f", 0, 0.3741, 0.5863]], "relaxed_in": "r²SCAN+rVV10", "starting_structure": "a calculated one from the Open Quantum Materials Database"}, "values": {"band_gap_eV": 3.08, "gap_type": "indirect", "valence_top_at": "Γ", "conduction_bottom_at": "zone-boundary point k = (0, 1, 0)", "least_direct_gap_eV": 3.19, "least_direct_gap_at": "zone-boundary point k = (0, 1, 0)", "band_gap_with_spin_orbit_eV": 3.0}, "ground_state": {"method": "r²SCAN+rVV10", "program": "dft", "energy_above_hull_meV_per_atom": 81, "band_gap_eV": 2.66, "magnetic_order": "none"}, "notes_on_the_results": {"notes": ["The gap with spin–orbit coupling is HSE06's, less the 0.08 eV that the coupling takes from the gap in r²SCAN on this structure."]}, "run_times": {"this_property": ["HSE06 single point with band energies (12 atoms, 24 k-points, bands at 5 k-points): 12 s on 16 vCPUs (AMD EPYC).", "r²SCAN single point, 2 runs (12 atoms): 7 s (24 k-points) and 14 s (120 k-points) on 4 vCPUs (Intel Xeon).", "r²SCAN single point with band energies (12 atoms, 24 k-points, bands at 56 k-points): 7 s on 16 vCPUs (Intel Xeon).", "r²SCAN single point with band energies (12 atoms, 24 k-points, bands at 8 k-points): 8 s on 4 vCPUs (Intel Xeon).", "r²SCAN+SOC single point with band energies (12 atoms, 24 k-points, with a search for the band edges over many further k-points): 27 s on 16 vCPUs (Intel Xeon).", "Together these used 14 vCPU-minutes.", "Of these, the runs added for a study of the band edges with spin–orbit coupling (methods run: r²SCAN, r²SCAN+SOC) used 11 vCPU-minutes.", "A calculation may also rest on runs that weren't added for it."]}}